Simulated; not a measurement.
{"formula": "VPS4", "space_group": "C2/m", "property": "magnetic ordering temperature, exchange couplings and magnons", "method": {"name": "r²SCAN+rVV10 fit to collinear orders' energies, with a classical Monte Carlo", "program": "The DFT code and UppASD 6.0.2", "known_error": "On insulators in our tests, it came within a quarter of the measured ordering temperature for 8 of 17, and was mostly too high."}, "notes": ["The couplings are from the energies of collinear orders, with the relaxed crystal held. 19 runs were made, in cells of up to 24 atoms. The k-meshes have 36 to 72 points.", "The magnons are from linear spin-wave theory without anisotropy.", "The Curie–Weiss temperature is much rougher than an ordering temperature, and can have the wrong sign where couplings compete.", "A coupling's neighbours are the number of such pairs that an atom of its first site has, on average.", "With the same couplings, quantum spins S would have mean-field and Curie–Weiss temperatures (S + 1)/S times as large as these classical ones.", "The remaining notes are on the crystal's structure and ground state.", "Without a U, the gap in r²SCAN+rVV10 of a compound with moments on an open d shell can be several times too narrow.", "r²SCAN+rVV10 can choose the wrong magnetic order, or give one to a crystal that really has none."], "values": {"neel_temperature_K": 30, "mean_field_temperature_K": 86, "curie_weiss_temperature_K": -104, "model_keeps_the_order": true, "magnon_bandwidth_meV": 20, "fastest_magnon_speed_km_per_s": 11, "slowest_magnon_speed_km_per_s": 3.3, "mean_spins_with_what_they_induce_μB": {"V": 2.0}, "chief_couplings": [{"pair": "V–V", "distance_Å": 3.59, "neighbours": 1, "spins": "opposed", "J_meV": -13.6}, {"pair": "V–V", "distance_Å": 3.68, "neighbours": 1, "spins": "opposed", "J_meV": -7.9}, {"pair": "V–V", "distance_Å": 5.45, "neighbours": 2, "spins": "parallel", "J_meV": -0.29}, {"pair": "V–V", "distance_Å": 6.23, "neighbours": 2, "spins": "opposed", "J_meV": -0.25}, {"pair": "V–V", "distance_Å": 6.55, "neighbours": 4, "spins": "opposed", "J_meV": -0.6}, {"pair": "V–V", "distance_Å": 7.28, "neighbours": 2, "spins": "parallel", "J_meV": -0.8}]}, "structure": {"cell": {"a": 10.899, "b": 7.277, "c": 6.225, "beta": 91.45}, "sites": [["V", "4g", 0, 0.247, 0], ["P", "4i", 0.3013, 0, 0.1685], ["S", "4i", 0.1098, 0, 0.1981], ["S", "4i", 0.3671, 0, 0.8604], ["S", "8j", 0.1313, 0.2646, 0.699]], "relaxed_in": "r²SCAN+rVV10", "starting_structure": "a calculated one from the Open Quantum Materials Database"}, "ground_state": {"method": "r²SCAN+rVV10", "program": "dft", "energy_above_hull_meV_per_atom": 0, "magnetic_order": "antiferromagnetic"}, "notes_on_the_results": {"notes": ["They are fitted to E = −Σ J e·e over pairs of unit vectors, so a positive J favours parallel spins. There are 8 couplings, out to 7.3 Å, which take in those of longer bonds. Of the couplings, 2 are too small to tell from none, and taken as none. The fit misses the energies by 0.18 meV per spin, where those energies span 25 meV per spin.", "All of one atom's couplings add up to: V +22.2 meV. In such a sum each counts as positive where it favours this order. In the model, parallel spins lie 24 meV per spin above this order, with the structure held.", "In the model this order is stable against every small turn, so no spiral, canting or other order lies lower."]}, "run_times": {"this_property": ["r²SCAN+rVV10 single point, 19 runs (spin-polarised): from 6 s (12 atoms, 72 k-points) to 37 s (24 atoms, 40 k-points) on 16 vCPUs (AMD EPYC), summing to 4.8 min.", "UppASD, classical Heisenberg Monte Carlo temperature scan with the model's ground state and spin waves (4 spins and 24 couplings per cell, supercells of some thousands of spins): 38 s on 16 vCPUs (AMD EPYC).", "Together these used 87 vCPU-minutes."]}}